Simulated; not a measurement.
{"formula": "Rb2Tl2Se2S", "space_group": "C2/m", "property": "effective masses", "method": {"name": "r²SCAN+rVV10 without spin–orbit coupling or phonons, as the bare bands' conductivity masses, averaged over each edge's carriers at 300 K", "program": "The DFT code and BoltzTraP2 26.3.1", "known_error": "In our tests against HSE06 with spin–orbit coupling, r²SCAN's mean masses were 8% off for the electrons of 12 semiconductors and 13% off for the holes of nine, which were mostly too light."}, "notes": ["A carrier's mass is the harmonic mean over directions.", "The distance to the next band is the least at one k-point, among the states within 0.1 eV of the edge.", "Coordinates of k are in the reciprocal axes of the conventional cell."], "caution": "The crystal's structure or ground state is in some doubt; see the notes after the results.", "structure": {"cell": {"a": 15.14, "b": 4.353, "c": 8.549, "beta": 121.61}, "sites": [["Rb", "4i", 0.4589, 0, 0.2421], ["Tl", "4i", 0.1936, 0, 0.2814], ["Se", "4i", 0.1613, 0, 0.5971], ["S", "2a", 0, 0, 0]], "relaxed_in": "r²SCAN+rVV10", "starting_structure": "a calculated one from the Alexandria database"}, "values": {"electron_mass_mₑ": 0.3, "electron_masses_by_direction_mₑ": {"at 7° from the normal to the bc plane": 0.17, "along b": 0.27, "at 7° from c": 1.8}, "electron_density_of_states_mass_mₑ": 0.63, "effective_density_of_conduction_states_at_300_K_per_cm3": 1.3e+19, "conduction_bottom_at": "near k = (0.32, 0, 0.08)", "distance_to_the_next_conduction_band_eV": 1.72, "hole_mass_mₑ": 0.66, "hole_masses_by_direction_mₑ": {"at 6° from the normal to the bc plane": 0.31, "along b": 0.98, "at 6° from c": 4.6}, "hole_density_of_states_mass_mₑ": 2.3, "effective_density_of_valence_states_at_300_K_per_cm3": 8.7e+19, "valence_top_at": "near k = (0.11, 0.19, 0.4)", "distance_to_the_next_valence_band_eV": 1.08}, "ground_state": {"method": "r²SCAN+rVV10", "program": "dft", "energy_above_hull_meV_per_atom": 59, "magnetic_order": "none"}, "notes_on_the_results": {"notes": ["The remaining notes are on the crystal's structure and ground state.", "In r²SCAN+rVV10, a gap as narrow as this crystal's is often half the real one, or less."]}, "run_times": {"this_property": ["r²SCAN+rVV10 single point with band energies, 6 runs (7 atoms, 96 k-points): from 7 s (bands at 95 k-points) to 15 s (bands at 274 k-points) on 16 vCPUs (Intel Xeon), summing to 66 s.", "r²SCAN+rVV10 single point with band energies (7 atoms, 96 k-points, bands at 2 k-points): 14 s on 4 vCPUs (Intel Xeon).", "BoltzTraP2, band interpolation and Boltzmann transport (7 atoms, 2 bands, 650 irreducible k-points): 26 s on 4 vCPUs (AMD EPYC).", "Together these used 20 vCPU-minutes."]}}